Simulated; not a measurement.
{"formula": "RbLaPuCl6", "space_group": "P-31c", "property": "orbital make-up of the electronic states", "method": {"name": "r²SCAN+U (U = 1 eV on Pu), with Löwdin's projections of the states", "program": "dft", "known_error": "We haven't tested it with a U on an f shell, and without a U another choice of orbitals often changes a share by 10 to 60% of itself, and typically moves a centre by 0.1 eV, or by 0.3 for an early metal's d and 0.7 for a metal's p."}, "notes": ["The DFT code projects the states on free atoms' orbitals, made orthogonal by Löwdin's method, and our own script averages over energy, so counts and shares are approximate.", "A shell's centre is the mean energy of the middle 80% of its filled states, over all its element's atoms, and its marks are the means around their 10% and 90% points. Its count includes its share of the bonds, so a formally empty shell has one too.", "Energies are from the valence-band top, and states are counted down to −12 eV, or −17 for Rb 4p, La 5d, Pu 6d and Cl 3p. A shell may have gaps between its marks, so its centre is a mean and needn't be a level. Weight in a distant band can pull a mark far out, and the centre too.", "The U lowers the filled states of the shell that it acts on and raises the empty ones, so these figures depend on its size.", "In reality the 5f states of Pu are much changed by spin–orbit coupling and by correlation, which are left out, so their figures are only a rough guide.", "The shares of the highest filled and the lowest empty state are means over any states that are degenerate with them. Those within 0.3 eV can differ, since a flatter band nearby can outweigh that state.", "The rest of the states lies in shells that aren't named, such as most elements' outer s, or in no orbital, as between the atoms. Most metals' empty p shells aren't projected on, so their neighbours' counts and shares take in part of that weight.", "The d shells of La and Pu are wide enough to take in part of the neighbours' states, so their weight in the filled states can be too high.", "The f shell of La is empty in the free atom, so its count is mixed in from other states, and its weight in the filled states depends much on the projection.", "r²SCAN puts the empty f levels of La too low, so their share of the lowest empty states can be too high.", "These states are calculated without spin–orbit coupling, which would split Rb 4p.", "The remaining notes are on the crystal's structure and ground state.", "The ground state's two gaps alone don't show whether spin–orbit coupling has inverted the bands.", "With spin–orbit coupling a gap in r²SCAN+U is usually too narrow, unless the bands are inverted, so it needn't be nearer the real one than the gap without.", "r²SCAN+U can choose the wrong magnetic order, or give one to a crystal that really has none."], "caution": "The crystal's structure or ground state is in some doubt; see the notes after the results.", "values": {"filled_shells": {"Rb 4p": {"electrons_per_atom": 6.0, "centre_eV": -12.79, "lower_mark_eV": -12.8, "upper_mark_eV": -12.8}, "La 5d": {"electrons_per_atom": 1.2, "centre_eV": -5.95, "lower_mark_eV": -6.3, "upper_mark_eV": -4.2}, "La 4f": {"electrons_per_atom": 0.2, "centre_eV": -4.53, "lower_mark_eV": -5.6, "upper_mark_eV": -0.2}, "Pu 6d": {"electrons_per_atom": 1.0, "centre_eV": -5.81, "lower_mark_eV": -6.2, "upper_mark_eV": -5.2}, "Pu 5f": {"electrons_per_atom": 5.9, "centre_eV": -0.36, "lower_mark_eV": -0.9, "upper_mark_eV": 0.0}, "Cl 3p": {"electrons_per_atom": 5.4, "centre_eV": -5.49, "lower_mark_eV": -6.2, "upper_mark_eV": -5.0}}, "shares_within_0.3_eV_of_the_valence_band_top_percent": {"Pu 5f": 95, "La 5d": 1, "Cl 3p": 1, "La 4f": 1, "the rest": 1}, "shares_within_0.3_eV_of_the_conduction_band_bottom_percent": {"La 4f": 95, "Pu 6d": 1, "Cl 3p": 1, "La 5d": 1, "Pu 5f": 1, "the rest": 1}, "shares_of_the_highest_filled_state_percent": {"Pu 5f": 95, "Cl 3p": 2, "La 4f": 1, "La 5d": 1, "the rest": 1}, "shares_of_the_lowest_empty_state_percent": {"La 4f": 94, "Pu 6d": 4, "Cl 3p": 1, "the rest": 1}, "other_spins_edge_below_the_valence_band_top_eV": 4.84, "other_spins_edge_above_the_conduction_band_bottom_eV": 0.07, "top_and_bottom_have_opposite_spins": false}, "structure": {"cell": {"a": 7.487, "c": 13.605}, "sites": [["Rb", "2b", 0, 0, 0], ["La", "2c", "1/3", "2/3", 0.25], ["Pu", "2d", "2/3", "1/3", 0.25], ["Cl", "12i", 0.0055, 0.3705, 0.136]], "relaxed_in": "r²SCAN+U (U = 1 eV on Pu)", "starting_structure": "a calculated one from the Alexandria database"}, "ground_state": {"method": "r²SCAN+U", "program": "dft", "energy_above_hull_meV_per_atom": 49, "magnetic_order": "ferromagnetic", "kind_of_order_is_decided_in_this_method": false}, "notes_on_the_results": {"notes": ["The highest energy at which Rb 4p holds most of the states is −12.77 eV, and the next band begins 6.25 eV above that.", "The remaining notes are on the crystal's structure and ground state.", "The lowest calculated mixture of competing phases rests on the fitted energy of Pu, with which that metal's compounds can be off by 1 eV for each of its atoms. Alloys and other metal-rich compounds of Pu are left out in r²SCAN+U, and one of them might lower the mixture.", "The ground state's moments on plutonium are the spins alone, without the orbital moments that spin–orbit coupling brings. The real moments on plutonium, and their order, may be quite different, or they may vanish.", "The magnetic order is undecided, since the lowest states are too close to rank with confidence. The spins lie 7.5 Å or more apart and hardly couple, so they would be paramagnetic at all but the lowest temperatures.", "The electrons with a U may settle in several states, and this is the lowest that a search found in this cell."]}, "run_times": {"this_property": ["r²SCAN+U single point with density of states (18 atoms, 75 k-points, 324-point k-mesh for the density of states, spin-polarised): 2.3 min on 16 vCPUs (Intel Xeon)."]}}